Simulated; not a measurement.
{"formula": "Cd4TeSe3", "space_group": "P-43m", "property": "quasiparticle band gap", "method": {"name": "G₀W₀ from r²SCAN, without phonons or spin–orbit coupling, but for the values that name the coupling", "program": "dft", "known_error": "In our tests on 16 semiconductors with heavy atoms, none an oxide, G₀W₀ from r²SCAN missed the measured band gap by 0.2 eV on average without spin–orbit coupling, and by 0.13 with it."}, "notes": ["For the gap with spin–orbit coupling, each band edge is moved as the coupling moves it in r²SCAN.", "The DFT code gives the quasiparticle levels, and our own scripts extrapolate them in plane waves and k-points and interpolate them onto a denser mesh of k-points."], "structure": {"cell": {"a": 6.206}, "sites": [["Cd", "4e", 0.2589, 0.2589, 0.2589], ["Te", "1a", 0, 0, 0], ["Se", "3c", 0, 0.5, 0.5]], "relaxed_in": "r²SCAN+rVV10", "starting_structure": "an ordered model of a disordered alloy, made by putting other elements into a structure from the Materials Project or the Crystallography Open Database and relaxing it with the learned potential PET-OMat"}, "values": {"band_gap_eV": 1.59, "gap_type": "direct", "valence_top_at": "Γ", "conduction_bottom_at": "Γ", "least_direct_gap_eV": 1.59, "numerical_error_eV": 0.06, "quasiparticle_weight_at_valence_top": 0.77, "quasiparticle_weight_at_conduction_bottom": 0.8, "gap_between_the_same_states_in_r²SCAN_eV": 0.98, "gap_between_the_same_states_with_bare_exchange_eV": 6.3, "band_gap_with_spin_orbit_eV": 1.43, "least_direct_gap_with_spin_orbit_eV": 1.43}, "ground_state": {"method": "r²SCAN+rVV10", "program": "dft", "energy_above_hull_meV_per_atom": 11, "band_gap_eV": 0.93, "band_gap_with_spin_orbit_eV": 0.77, "magnetic_order": "none"}, "notes_on_the_results": {"notes": ["G₀W₀ starts from r²SCAN without rVV10, whose gap on this structure is 0.98 eV.", "On 128 k-points, with the screening and the empty bands cut off at 100 eV, G₀W₀'s gap is an unconverged 1.46 eV. Extrapolating the mesh, from 54 and 128 points, changes that by +0.03 eV. Extrapolating the basis, by runs with harder PAW files and cutoffs of up to 260 eV on a coarser mesh, and by a remainder that is fitted to higher cutoffs in small cells, changes it by +0.11 eV. The numerical error is about ±0.06 eV, mostly from the basis."]}, "run_times": {"this_property": ["G₀W₀@r²SCAN quasiparticle energies with their ground state, 4 runs (8 atoms): from 7 s (2 k-points, 615 bands, 100 eV screening cutoff) to 41 s (32 k-points, 615 bands, 100 eV screening cutoff) on 4 vCPUs (AMD EPYC), summing to 81 s.", "G₀W₀@r²SCAN quasiparticle energies with their ground state, 3 runs (8 atoms): from 21 s (2 k-points, 2,347 bands, 260 eV screening cutoff) to 48 s (128 k-points, 615 bands, 100 eV screening cutoff) on 16 vCPUs (AMD EPYC), summing to 1.7 min.", "r²SCAN+rVV10 single point with band energies, 2 runs (8 atoms, 5×5×5 k-mesh, bands at 8 k-points): 13 s each on 4 vCPUs.", "r²SCAN single point, 2 runs (8 atoms): 8 s (54 k-points) and 12 s (256 k-points) on 4 vCPUs (AMD EPYC).", "r²SCAN single point with band energies, 2 runs (8 atoms, 5×5×5 k-mesh): 9 s (bands at 2 k-points) and 17 s (bands at 36 k-points) on 4 vCPUs (AMD EPYC).", "r²SCAN+SOC single point with band energies (8 atoms, 54 k-points, with a search for the band edges over many further k-points): 44 s on 4 vCPUs (Intel Xeon Platinum 8375C).", "Together these used 40 vCPU-minutes."]}}